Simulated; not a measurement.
{"formula": "MgPtAu2O4", "space_group": "P2/m", "property": "Bader charges", "method": {"name": "r²SCAN, with Bader's analysis of the density", "program": "our DFT code", "known_error": "In our tests on over 100 crystals, our DFT code's and VASP's mean charges of an element differed by 0.01 e in the median, and by about 0.3 e at most, in perchlorates, where our DFT code's match a calculation with all the electrons."}, "notes": ["Sites are numbered by element in the order of the structure's list, and are given only where an element's atoms differ by 0.05 e or more.", "A Bader charge is not an oxidation state: in a salt it's usually smaller, and in an alloy it also counts how the atoms share the space.", "Our own script averages the atoms' charges, and gives any maximum of the density on a bond between two like atoms of a non-metal or metalloid to those atoms.", "The values leave out spin–orbit coupling."], "caution": "The crystal's structure or ground state is in some doubt; see the notes after the results.", "values": {"mean_charges_e": {"Mg": 1.76, "Pt": 1.57, "Au": 0.46, "O": -1.06}, "charges_of_unlike_sites_e": {"O1": -0.97, "O2": -1.15}, "mean_basin_volumes_Å3": {"Mg": 4.6, "Pt": 12.7, "Au": 20.0, "O": 11.2}}, "structure": {"cell": {"a": 5.358, "b": 3.121, "c": 6.373, "beta": 106.46}, "sites": [["Mg", "1a", 0, 0, 0], ["Pt", "1e", 0.5, 0.5, 0], ["Au", "1f", 0, 0.5, 0.5], ["Au", "1g", 0.5, 0, 0.5], ["O", "2m", 0.3981, 0, 0.1625], ["O", "2n", 0.115, 0.5, 0.8354]], "relaxed_in": "r²SCAN", "starting_structure": "a calculated one, made by putting other elements into a structure from the Materials Project or the Crystallography Open Database and relaxing it with the learned potential PET-OMat"}, "ground_state": {"method": "r²SCAN", "program": "our DFT code", "energy_above_hull_meV_per_atom": 0, "magnetic_order": "none"}, "notes_on_the_results": {"notes": ["The remaining notes are on the crystal's structure and ground state.", "In r²SCAN, a gap as narrow as this crystal's is often half the real one, or less."]}, "run_times": {"this_property": ["Our DFT code, r²SCAN single point with Bader charges (8 atoms, 360 k-points): 26 s on 4 vCPUs (AMD EPYC)."]}}